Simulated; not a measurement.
{"formula": "Cr2Ti7O17", "space_group": "P-1", "property": "refractive index and optical absorption", "method": {"name": "r²SCAN+U by independent particles, moved to HSE06's gap, without excitons, local fields, phonons or spin–orbit coupling", "program": "dft", "known_error": "We have no test on magnets, and in our tests on 54 other crystals with direct gaps over 1.2 eV, it missed the refractive index measured below the gap by 3% on average."}, "notes": ["In a magnet one shift for all transitions is crude, and those within an ion's own shell, which colour many such crystals, are missing.", "The onsets share the error of HSE06's gap. In our tests on 44 magnetic insulators of 3d metals, HSE06 missed the measured gap, mostly an edge of absorption, by 0.7 eV on average, and was usually too wide.", "The remaining notes are on the crystal's structure and ground state.", "In our tests on oxides, the gap in r²SCAN with a U missed measured ones by 0.5 eV on average, and was about as often too wide as too narrow.", "r²SCAN+U can choose the wrong magnetic order, or give one to a crystal that really has none."], "values": {"refractive_index_at_long_wavelengths": 2.38, "electronic_permittivity": 5.65, "refractive_index_at_589_nm": 2.49, "refractive_index_at_589_nm_by_polarisation": {"at 22° from b": 2.41, "at 36° from c": 2.47, "at 56° from a": 2.58}, "birefringence_at_long_wavelengths": 0.154, "birefringence_at_589_nm": 0.168, "abbe_number": 15, "onset_of_direct_absorption_at_1_per_μm_eV": 3.06, "onset_above_band_gap_eV": 0.26, "onset_of_direct_absorption_at_10_per_μm_eV": 3.97, "direct_absorption_at_589_nm_per_μm": 0, "efficiency_of_an_ideal_solar_cell_0.5_μm_thick_by_direct_absorption_percent": 3.9}, "structure": {"cell": {"a": 5.464, "b": 7.157, "c": 14.658, "alpha": 96.88, "beta": 89.57, "gamma": 108.53}, "sites": [["Cr", "2i", 0.3108, 0.3147, 0.5353], ["Cr", "2i", 0.3227, 0.8136, 0.5368], ["Ti", "1a", 0, 0, 0], ["Ti", "1c", 0, 0.5, 0], ["Ti", "2i", 0.1716, 0.3965, 0.7661], ["Ti", "2i", 0.1719, 0.9017, 0.7673], ["Ti", "2i", 0.2364, 0.4092, 0.3511], ["Ti", "2i", 0.2478, 0.9139, 0.3431], ["Ti", "2i", 0.4157, 0.3009, 0.1182], ["Ti", "2i", 0.4173, 0.7983, 0.1143], ["O", "2i", 0.0411, 0.327, 0.4541], ["O", "2i", 0.0496, 0.6152, 0.7272], ["O", "2i", 0.0588, 0.1352, 0.125], ["O", "2i", 0.1053, 0.2619, 0.6432], ["O", "2i", 0.1239, 0.7864, 0.0375], ["O", "2i", 0.1362, 0.1142, 0.3056], ["O", "2i", 0.195, 0.7618, 0.224], ["O", "2i", 0.2274, 0.5352, 0.8928], ["O", "2i", 0.2863, 0.1864, 0.8072], ["O", "2i", 0.2917, 0.0384, 0.476], ["O", "2i", 0.2926, 0.5136, 0.0791], ["O", "2i", 0.3537, 0.6891, 0.4044], ["O", "2i", 0.3577, 0.1671, 0.9913], ["O", "2i", 0.3867, 0.9506, 0.6614], ["O", "2i", 0.4617, 0.914, 0.8458], ["O", "2i", 0.4625, 0.6057, 0.5726], ["O", "2i", 0.4755, 0.4406, 0.2434]], "relaxed_in": "r²SCAN+U (U = 1 eV on Cr and 1.4 eV on Ti)", "starting_structure": "a calculated one from the Open Quantum Materials Database"}, "ground_state": {"method": "r²SCAN+U", "program": "dft", "energy_above_hull_meV_per_atom": 23, "magnetic_order": "antiferromagnetic"}, "notes_on_the_results": {"notes": ["Every transition is moved up by 1.08 eV, which makes the least direct gap 2.84 eV, as in HSE06. The band gap in HSE06 is 2.79 eV, and without phonons nothing is absorbed between the two.", "The transition across r²SCAN+U's least direct gap is forbidden or nearly so: its Kane energy 2|p|²/m is under 0.01 eV. The first transition at that point whose mean Kane energy is 1 eV or more lies 1.71 eV higher.", "Some polarisation reaches 1 per μm at 3.02 eV, and at 3.29 eV all of them do, a spread of 0.27 eV. The first polarisation lies at 46° from c and the last at 32° from a, 83° apart. In between, the strongest absorption falls back to 1.3 per μm, at 3.19 eV.", "Up to 10 eV, the mean ε₂, smoothed by 0.1 eV, has peaks of 8.4 at 5.3 eV and 7.9 at 9.1 eV.", "Sunlight (AM1.5G) offers 3.1 mA/cm² above the band gap of 2.79 eV, of which a film 500 nm thick on a mirror, with no reflection at its front, absorbs 1.7 by direct transitions. With only the radiative loss of a perfect absorber with that gap, a film's efficiency would be 3.9%."]}, "run_times": {"this_property": ["HSE06 single point with band energies (104 atoms, 6 k-points, bands at 3 k-points, spin-polarised): 3.4 min on 32 vCPUs (Intel Xeon).", "r²SCAN+U single point with independent-particle optics (104 atoms, 48 k-points, 12-point k-mesh for the optics, 864 bands, k·p interpolation between the k-points, spin-polarised): 26 min on 16 vCPUs (Intel Xeon).", "r²SCAN+U single point with independent-particle optics (104 atoms, 48 k-points, 1 k-point for the optics, 315 empty bands, spin-polarised): 14 min on 32 vCPUs (Intel Xeon).", "Together these used 16 vCPU-hours."]}}